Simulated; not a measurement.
{"formula": "Na2PrSmSe4", "space_group": "P2/m", "property": "electric field gradients and quadrupole couplings", "method": {"name": "r²SCAN+rVV10", "program": "our DFT code", "known_error": "In our tests on 74 crystals, 83 quadrupole couplings of various elements lay typically 10% from the measured ones, and within 25% four times in five, though small ones can be far off."}, "notes": ["The gradients are for atoms at rest. Vzz is the tensor's principal value of largest size. A coupling is the size of eQVzz/h, for the isotope's tabulated quadrupole moment Q (Stone, IAEA, INDC(NDS)-0833, 2021). A site's number counts its element's sites in the structure's order.", "Any hyperfine field from the 4f moments of Pr and Sm is left out.", "The remaining notes are on the crystal's structure and ground state.", "Pr and Sm are calculated as trivalent, with their 4f electrons held in the core, so those moments and levels are left out. Their PAW files are pslibrary's, regenerated with an added f projector that was set by agreement with VASP.", "Sm's empty 4f level may really lie below the conduction band, and narrow the gap.", "The gap in r²SCAN+rVV10 is usually too narrow, unless a real 4f level lies inside it."], "caution": "Some of these results are doubtful; see the notes after them.", "structure": {"cell": {"a": 7.339, "b": 4.236, "c": 7.301, "beta": 109.57}, "sites": [["Na", "1a", 0, 0, 0], ["Na", "1e", 0.5, 0.5, 0], ["Pr", "1f", 0, 0.5, 0.5], ["Sm", "1g", 0.5, 0, 0.5], ["Se", "2m", 0.2518, 0, 0.7411], ["Se", "2n", 0.2584, 0.5, 0.2615]], "relaxed_in": "r²SCAN+rVV10", "starting_structure": "a calculated one from the Alexandria database"}, "values": {"sites": {"Na1": {"Vzz_1e21_V_per_m2": -0.027, "asymmetry": 0.3, "Vzz_axis": "at 47° to its shortest bond (to Se)", "isotope": "23Na", "quadrupole_coupling_size_MHz": 0.069, "highest_NQR_line_MHz": 0.035}, "Na2": {"Vzz_1e21_V_per_m2": 0.031, "asymmetry": 0.89, "Vzz_axis": "at 56° to its shortest bond (to Se)", "isotope": "23Na", "quadrupole_coupling_size_MHz": 0.079, "highest_NQR_line_MHz": 0.044}, "Pr": {"Vzz_1e21_V_per_m2": null}, "Sm": {"Vzz_1e21_V_per_m2": null}, "Se1": {"Vzz_1e21_V_per_m2": 0.97, "asymmetry": 0.54}, "Se2": {"Vzz_1e21_V_per_m2": -1.0, "asymmetry": 0.67}}}, "ground_state": {"method": "r²SCAN+rVV10", "program": "our DFT code", "energy_above_hull_meV_per_atom": 2, "magnetic_order_without_4f_moments": "none"}, "notes_on_the_results": {"notes": ["In 10²¹ V/m², Vzz comes out as +2.09 (asymmetry 0.35) at Pr and +1.56 (asymmetry 0.22) at Sm. That isn't given as a value, since the 4f electrons are frozen as a round shell, which leaves out their own gradient.", "Where the asymmetry is near 1, Vzz's sign and axis say little."]}, "run_times": {"this_property": ["Our DFT code, r²SCAN+rVV10 single point with electric field gradients (8 atoms, 200 k-points): 34 s on 4 vCPUs (Intel Xeon)."]}}